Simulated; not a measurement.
{"formula": "Ac2MgGeO6", "space_group": "P4/mmm", "property": "relaxed structure and formation energy", "method": {"name": "r²SCAN", "program": "dft", "known_error": "On oxides and halides in our tests, it missed measured formation enthalpies by 0.07 eV per atom and volumes by 1% on average."}, "notes": ["A learned potential took the relaxation's first steps, and DFT finished it. No distortion of lower symmetry was looked for, except any that an order of spins or orbitals brings, so the crystal may be unstable against one.", "The values with spin–orbit coupling rest on a further run, with no atom moved. All the others leave it out.", "The hull is built from a list of measured and predicted phases of these elements, in the same method. Most of those were relaxed by a learned potential and then loosely by DFT, which in a few left the potential's cell as it was.", "A label such as O1 counts that element's sites, in the structure's order.", "The formation energy is relative to hcp Mg, fcc Ac, diamond Ge and O₂ molecules.", "Actinium has no stable isotope, so this crystal is radioactive.", "The gap in r²SCAN is typically 20 to 30% too narrow, by our tests."], "structure": {"cell": {"a": 5.556, "c": 3.98}, "sites": [["Mg", "1a", 0, 0, 0], ["Ac", "2e", 0, 0.5, 0.5], ["Ge", "1c", 0.5, 0.5, 0], ["O", "1b", 0, 0, 0.5], ["O", "1d", 0.5, 0.5, 0.5], ["O", "4j", 0.2638, 0.2638, 0]], "relaxed_in": "r²SCAN", "before_relaxation": {"source": "a calculated one from the Alexandria database", "space_group": "P4/mmm", "cell": {"a": 5.594, "c": 4.018}, "sites": [["Mg", "1a", 0, 0, 0], ["Ac", "2e", 0, 0.5, 0.5], ["Ge", "1c", 0.5, 0.5, 0], ["O", "1b", 0, 0, 0.5], ["O", "1d", 0.5, 0.5, 0.5], ["O", "4j", 0.263, 0.263, 0]]}}, "values": {"formation_energy_eV_per_atom": -3.088, "energy_above_hull_meV_per_atom": 32, "cohesive_energy_eV_per_atom": 6.06, "band_gap_eV": 4.29, "gap_is_direct": false, "least_direct_gap_eV": 4.5, "density_g_per_cm3": 8.75, "volume_Å3_per_atom": 12.28, "magnetic_order": "none", "formation_energy_with_spin_orbit_eV_per_atom": -3.082, "band_gap_with_spin_orbit_eV": 4.3, "least_direct_gap_with_spin_orbit_eV": 4.42, "dimensions_of_bonding": 3, "is_polar": false, "nearest_neighbours_Å": {"Ge–O": 1.86, "Mg–O": 1.99, "Ac–O": 2.78}, "neighbours": {"Mg": "6 O (2 at 1.99 and 4 at 2.07 Å) [MgO₆ octahedron]", "Ac": "12 O (4 at 2.78 and 8 at 2.80 Å) [AcO₁₂ cuboctahedron]", "Ge": "6 O (4 at 1.86 and 2 at 1.99 Å) [GeO₆ octahedron]", "O1": "2 Mg at 1.99 Å (180° apart) and 4 Ac at 2.78 Å", "O2": "2 Ge at 1.99 Å (180° apart) and 4 Ac at 2.78 Å", "O3": "1 Ge at 1.86 Å, 1 Mg at 2.07 Å and 4 Ac at 2.80 Å"}, "shortest_distances_of_other_pairs_Å": {"Mg–Ac": 3.42, "Ac–Ge": 3.42, "Mg–Ge": 3.93, "Ac–Ac": 3.93, "Mg–Mg": 3.98, "Ge–Ge": 3.98}, "lowest_mixture_of_other_formulas": [{"formula": "Ac2GeO5", "space_group": "P2_1/c", "share_of_atoms": 0.8, "formation_energy_eV_per_atom": -3.121, "structure_is_by_analogy": true}, {"formula": "MgO", "space_group": "Fm-3m", "share_of_atoms": 0.2, "formation_energy_eV_per_atom": -2.973, "structure_is_from": "the Materials Project"}], "energy_above_that_mixture_meV_per_atom": 4}, "notes_on_the_results": {"notes": ["Through its 6 O, Mg shares faces with 8 Ac, and corners with 2 Mg (Mg–O–Mg 180°) and 4 Ge. Through its 12 O, Ac shares faces with 4 Mg, 6 Ac and 4 Ge, and corners with 12 Ac. Through its 6 O, Ge shares faces with 8 Ac, and corners with 4 Mg and 2 Ge (Ge–O–Ge 180°).", "The crystal lies 32 meV per atom above another structure of this formula, one from our own calculations in space group Fm-3m. That structure has a formation energy of −3.120 eV per atom and 12.2 Å³ per atom, and is listed with 10 atoms in its primitive cell. On its own mesh of k-points, that structure's gap is 4.6 eV in r²SCAN.", "No moments survive from a start with parallel spins.", "The band gap is indirect, from X to Γ. The least direct gap lies at Γ."]}, "run_times": {"relaxation_and_ground_state": ["The learned potential PET-MAD, first guess at the structure, which DFT may not use (10 atoms): 11 s on 4 vCPUs (AMD EPYC).", "r²SCAN single point, 3 runs (10 atoms): from 8 s (48 k-points) to 21 s (72 k-points, spin-polarised) on 4 vCPUs (Intel Xeon), summing to 45 s.", "r²SCAN relaxation (10 atoms, 72 k-points, 6 steps): 36 s on 4 vCPUs (Intel Xeon).", "r²SCAN single point with band energies, 2 runs (10 atoms, 72 k-points): 8 s (bands at 7 k-points) and 17 s (bands at 59 k-points) on 4 vCPUs (Intel Xeon).", "r²SCAN+SOC single point with band energies (10 atoms, 48 k-points, bands at 11 k-points): 48 s on 4 vCPUs (Intel Xeon).", "Together these used 11 vCPU-minutes."]}}